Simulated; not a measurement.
{"formula": "Ba7Hf(BO3)6", "space_group": "R-3", "property": "electric field gradients and quadrupole couplings", "method": {"name": "r²SCAN", "program": "dft", "known_error": "In our tests on 74 crystals, 83 quadrupole couplings of various elements lay typically 10% from the measured ones, and within 25% four times in five, though small ones can be far off."}, "notes": ["The gradients are for atoms at rest. Vzz is the tensor's principal value of largest size. A coupling is the size of eQVzz/h, for the isotope's tabulated quadrupole moment Q (Stone, IAEA, INDC(NDS)-0833, 2021). A site's number counts its element's sites in the structure's order.", "Spin–orbit coupling is left out, which can move the gradients at and beside Hf. In our tests it moved some heavy elements' by next to nothing, and Bi's in Bi₂Se₃ by over half.", "The remaining notes are on the crystal's structure and ground state.", "The gap in r²SCAN is typically 20 to 30% too narrow, by our tests."], "caution": "Some of these results are doubtful; see the notes after them.", "structure": {"cell": {"a": 13.14, "c": 9.674}, "sites": [["Ba", "3a", 0, 0, 0], ["Ba", "18f", 0.0392, 0.4669, 0.3082], ["Hf", "3b", 0, 0, 0.5], ["B", "18f", 0.0582, 0.1944, 0.2487], ["O", "18f", 0.0038, 0.2541, 0.2043], ["O", "18f", 0.0373, 0.1483, 0.3847], ["O", "18f", 0.0435, 0.8654, 0.1685]], "relaxed_in": "r²SCAN", "starting_structure": "a guess, made by putting other elements into another crystal's structure, and relaxing or resizing it with learned potentials"}, "values": {"sites": {"Ba1": {"Vzz_1e21_V_per_m2": -6.07, "asymmetry": 0.0, "isotope": "137Ba", "quadrupole_coupling_size_MHz": 34.6, "highest_NQR_line_MHz": 17.3}, "Ba2": {"Vzz_1e21_V_per_m2": -14.6, "asymmetry": 0.62, "isotope": "137Ba", "quadrupole_coupling_size_MHz": 83.3, "highest_NQR_line_MHz": 44.3}, "Hf": {"Vzz_1e21_V_per_m2": 6.3, "asymmetry": 0.0, "isotope": "177Hf", "quadrupole_coupling_size_MHz": 514, "highest_NQR_line_MHz": 110}, "B": {"Vzz_1e21_V_per_m2": 2.58, "asymmetry": 0.37, "Vzz_axis": "at 90° to its shortest bond (to O)", "isotope": "11B", "quadrupole_coupling_size_MHz": 2.53, "highest_NQR_line_MHz": 1.3}, "O1": {"Vzz_1e21_V_per_m2": -5.99, "asymmetry": 0.43, "isotope": "17O", "quadrupole_coupling_size_MHz": 3.71, "highest_NQR_line_MHz": 1.08}, "O2": {"Vzz_1e21_V_per_m2": 5.51, "asymmetry": 0.94, "isotope": "17O", "quadrupole_coupling_size_MHz": 3.41, "highest_NQR_line_MHz": 0.911}, "O3": {"Vzz_1e21_V_per_m2": -6.41, "asymmetry": 0.6, "isotope": "17O", "quadrupole_coupling_size_MHz": 3.97, "highest_NQR_line_MHz": 1.12}}}, "ground_state": {"method": "r²SCAN", "program": "dft", "energy_above_hull_meV_per_atom": 0, "magnetic_order": "none"}, "notes_on_the_results": {"notes": ["By Löwdin's projections, B's p orbital along the axis of Vzz holds 0.56 electrons, and the two across it 0.65 each on average. These counts move charge from anions to cations, so they compare only between sites with like neighbours, and to about 0.03 electron. In our tests an imbalance of under 0.2 electron followed the gradient poorly.", "Where the asymmetry is near 1, Vzz's sign and axis say little."]}, "run_times": {"this_property": ["r²SCAN single point with electric field gradients (32 atoms, 100 k-points): 11 s on 16 vCPUs (AMD EPYC).", "r²SCAN single point (32 atoms, 100 k-points): 16 s on 16 vCPUs (AMD EPYC).", "Together these used 7.2 vCPU-minutes."]}}